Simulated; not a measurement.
{"formula": "WMo3", "space_group": "P4/mmm", "property": "surface energy and work function", "of": {"face": "(1 0 0)", "terminations": ["2 Mo, with WMo at 1.58 Å beneath it as cut", "WMo, with 2 Mo at 1.58 Å beneath it as cut"]}, "method": {"name": "r²SCAN on a slab", "program": "dft", "known_error": "In our r²SCAN tests, work functions were 0.2 eV too low on average and up to 0.7 (37 faces of 16 crystals), and five elements' mean surface energies within 21% of measurement; compounds' are untested."}, "notes": ["The surface stress is rough: in our test on one face of a metal, it went from 0.8 to 1.9 N/m with the mesh and the thickness.", "The cut breaks 35.2 Mo–Mo (2.73 to 3.16 Å), 20.1 W–Mo (2.73 Å) and 5.0 W–W (3.16 Å) bonds per nm², for the two new faces together.", "The slab's two sides differ, so its energy and stress are their means, and any pair of numbers is in the order of the terminations.", "The slab is bare and stoichiometric. A learned potential (PET-OMat) chose its cut and starting positions, from which r²SCAN relaxed it, with its middle held. A reconstruction may have been missed, and no other thickness was tried.", "The values leave out spin–orbit coupling."], "structure": {"cell": {"a": 3.155, "c": 6.31}, "sites": [["W", "1a", 0, 0, 0], ["Mo", "1b", 0, 0, 0.5], ["Mo", "2h", 0.5, 0.5, 0.2506]], "relaxed_in": "r²SCAN", "starting_structure": "a calculated one from the Alexandria database", "slab": {"atoms": 20, "thickness_A": 15.8, "surface_cell": {"a": 3.16, "b": 6.31, "gamma": 90.0}}}, "values": {"mean_surface_energy_J_per_m2": 3.73, "work_function_eV": [3.79, 3.92], "mean_tensile_surface_stress_averaged_over_directions_N_per_m": 2.6, "outer_atoms_move_out_from_slab_middle_A": [{"Mo": -0.17}, {"W": -0.19, "Mo": -0.16}]}, "ground_state": {"method": "r²SCAN", "program": "dft", "energy_above_hull_meV_per_atom": 3, "magnetic_order": "none"}, "notes_on_the_results": {"notes": ["Another cut of this face gives 3.69 J/m²."]}, "run_times": {"this_property": ["The learned potential PET-OMat, first guess at the structure, which DFT may not use (4 atoms): 10 s on 4 vCPUs (AMD EPYC).", "The learned potential PET-OMat, screening and relaxations of candidate slabs, 4 runs (at most 112 atoms): from 20 s (1 face) to 72 s (14 faces) on 16 vCPUs, summing to 2.5 min.", "r²SCAN relaxation in a fixed cell, 4 runs (cell with vacuum): from 12 s (16 atoms, 81 k-points, 6 steps) to 59 s (40 atoms, 36 k-points, 5 steps) on 16 vCPUs, summing to 1.9 min.", "r²SCAN relaxation in a fixed cell (8 atoms, 144 k-points, cell with vacuum, 4 steps): 36 s on 4 vCPUs (Intel Xeon).", "r²SCAN single point, 3 runs (cell with vacuum): from 25 s (20 atoms, 162 k-points) to 43 s (28 atoms, 117 k-points) on 16 vCPUs, summing to 1.8 min.", "r²SCAN single point, 7 runs: from 34 s (4 atoms, 3,564 k-points) to 90 s (8 atoms, 1,890 k-points) on 4 vCPUs (Intel Xeon), summing to 6.8 min.", "Together these used 2.2 vCPU-hours.", "These runs were for 5 cuts of its faces together."]}}